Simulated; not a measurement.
{"formula": "Au4Br3Cl", "space_group": "Cmm2", "property": "refractive index and optical absorption", "method": {"name": "r²SCAN+rVV10 by independent particles, moved to HSE06's gap, without excitons, local fields, phonons or spin–orbit coupling", "program": "dft", "known_error": "In our tests on 54 crystals with direct gaps over 1.2 eV, it missed the refractive index measured below the gap by 3% on average, while Abbe numbers were about a quarter too high, and absorption near the edge was often only half the measured."}, "notes": ["Local fields would lower the index and the absorption most for light polarised perpendicular to its layers. In our tests on four layered semiconductors, that index less the one within the layers was 0.2 to 0.6 too high, so a large birefringence may be half the real one, and a small one many times too small or of the wrong sign. If p, d or f levels of Au form a band edge, spin–orbit coupling mixes them, which can brighten a weak or forbidden transition, though not one that parity forbids.", "The onsets share the error of HSE06's gap. In our tests on 150 semiconductors to which it gave 1 to 4 eV, HSE06 missed the measured gap by 0.3 eV on average, and was up to about 1 eV too narrow in ionic ones.", "The remaining notes are on the crystal's structure and ground state.", "In our tests on compounds of Rh, Ir, Pd, Pt or Au with oxygen or a halogen, the gap in r²SCAN+rVV10 was typically 30 to 50% narrower than HSE06's, which may itself be too wide."], "values": {"refractive_index_at_long_wavelengths": 2.4, "electronic_permittivity": 5.75, "refractive_index_at_589_nm": 2.55, "refractive_index_at_589_nm_by_polarisation": {"along a": 2.61, "along b": 2.61, "along c": 2.44}, "birefringence_at_long_wavelengths": 0.108, "birefringence_at_589_nm": 0.178, "abbe_number": null, "onset_of_direct_absorption_at_1_per_μm_eV": 3.02, "onset_above_band_gap_eV": 0.48, "onset_of_direct_absorption_at_10_per_μm_eV": 3.53, "direct_absorption_at_589_nm_per_μm": 0, "efficiency_of_an_ideal_solar_cell_0.5_μm_thick_by_direct_absorption_percent": 5.2}, "structure": {"cell": {"a": 5.888, "b": 5.912, "c": 12.176}, "sites": [["Au", "4d", 0.2505, 0, 0], ["Au", "4e", 0, 0.2503, 0.4865], ["Br", "2a", 0, 0, 0.163], ["Br", "2a", 0, 0, 0.6481], ["Br", "2b", 0, 0.5, 0.8361], ["Cl", "2b", 0, 0.5, 0.3357]], "relaxed_in": "r²SCAN+rVV10", "starting_structure": "a calculated one from the Open Quantum Materials Database"}, "ground_state": {"method": "r²SCAN+rVV10", "program": "dft", "energy_above_hull_meV_per_atom": 12, "magnetic_order": "none"}, "notes_on_the_results": {"notes": ["Every transition is moved up by 0.75 eV, which makes the least direct gap 2.54 eV, as in HSE06. That is also its band gap.", "The transition across r²SCAN+rVV10's least direct gap, at Γ, is forbidden or nearly so: its Kane energy 2|p|²/m is under 0.01 eV. The first transition at that point whose mean Kane energy is 1 eV or more lies 1.51 eV higher.", "Direct absorption that is under 1 per μm, but can still matter in a thick piece, begins at the least direct gap of 2.54 eV.", "The polarisations' onsets lie close together: their spread, from where one reaches 1 per μm to where all do, is 0.06 eV.", "Up to 10 eV, the mean ε₂, smoothed by 0.1 eV, has peaks of 7.5 at 4.5 eV, 9.1 at 5.6 eV and 6.5 at 7.5 eV.", "The mean index rises by 0.1453 from 656 to 486 nm, for an Abbe number of 10.7, which doesn't count, since the crystal absorbs at or near those wavelengths.", "Sunlight (AM1.5G) offers 5.7 mA/cm² above the band gap of 2.54 eV, of which a film 500 nm thick on a mirror, with no reflection at its front, absorbs 2.6. With only the radiative loss of a perfect absorber with that gap, a film's efficiency would be 5.2%."]}, "run_times": {"this_property": ["HSE06 single point with band energies (8 atoms, 50 k-points, bands at 5 k-points): 12 s on 16 vCPUs (Intel Xeon).", "r²SCAN+rVV10 single point with independent-particle optics (8 atoms, 100 k-points, 50-point k-mesh for the optics, 91 bands, k·p interpolation between the k-points): 71 s on 4 vCPUs (Intel Xeon).", "r²SCAN+rVV10 single point with independent-particle optics (8 atoms, 100 k-points, 1 k-point for the optics, 15 empty bands): 41 s on 4 vCPUs (Intel Xeon).", "Together these used 11 vCPU-minutes."]}}